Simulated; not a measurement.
{"formula": "La2AgC", "space_group": "Cmcm", "property": "orbital make-up of the electronic states", "method": {"name": "r²SCAN, with Löwdin's projections of the states", "program": "our DFT code", "known_error": "In our tests on 61 crystals, our DFT code and VASP agreed within 0.05 eV on a centre and 1 point on a share nine times in ten, but another choice of orbitals often changes a share by 10 to 60% of itself, and typically moves a centre by 0.1 eV, or by 0.3 for an early metal's d and 0.7 for a metal's p."}, "notes": ["Our DFT code projects the states on free atoms' orbitals, made orthogonal by Löwdin's method, and our own script averages over energy, so counts and shares are approximate.", "A shell's centre is the mean energy of the middle 80% of its filled states, over all its element's atoms, and its marks are the means around their 10% and 90% points. Its count includes its share of the bonds, so a formally empty shell has one too.", "Energies are from the Fermi level, and states are counted down to −12 eV, or −17 for La 5d and C 2p. A shell may have gaps between its marks, so its centre is a mean and needn't be a level. Weight in a distant band can pull a mark far out, and the centre too.", "Densities of states are of both spins, and are converged to about 5%, except beside narrow peaks and in dips. Those at the Fermi level are averaged over about 0.1 eV, so beside a steep edge they take in its tail.", "The rest of the states lies in shells that aren't named, such as most elements' outer s, or in no orbital, as between the atoms. Most metals' empty p shells aren't projected on, so their neighbours' counts and shares take in part of that weight.", "The d shell of La is wide enough to take in part of the neighbours' states, so its weight in the filled states and at the Fermi level can be too high.", "The f shell of La is empty in the free atom, so its count is mixed in from other states, and its weight in the filled states and at the Fermi level depends much on the projection."], "values": {"filled_shells": {"La 5d": {"electrons_per_atom": 2.1, "centre_eV": null, "lower_mark_eV": null, "upper_mark_eV": -0.3}, "La 4f": {"electrons_per_atom": 0.2, "centre_eV": -1.68, "lower_mark_eV": -5.9, "upper_mark_eV": -0.3}, "Ag 4d": {"electrons_per_atom": 9.8, "centre_eV": -5.03, "lower_mark_eV": -5.4, "upper_mark_eV": -4.6}, "C 2p": {"electrons_per_atom": 3.1, "centre_eV": -1.61, "lower_mark_eV": -3.0, "upper_mark_eV": -0.9}}, "states_at_the_fermi_level_per_eV_per_atom": 0.55, "mean_states_per_eV_per_atom_in_ranges_from_the_fermi_level": {"−1.5 to 0 eV": 0.66, "−0.3 to 0 eV": 0.54, "0 to 0.3 eV": 0.67, "0 to 1.5 eV": 0.7}, "shares_at_the_fermi_level_percent": {"La 5d": 61, "C 2p": 10, "La 4f": 6, "Ag 4d": 1, "the rest": 22}, "states_at_the_fermi_level_per_eV_per_atom_of_its_element": {"La 5d": 0.67, "La 4f": 0.063, "Ag 4d": 0.029, "C 2p": 0.21}}, "structure": {"cell": {"a": 3.688, "b": 19.12, "c": 5.478}, "sites": [["La", "4c", 0, 0.1, 0.25], ["La", "4c", 0, 0.2915, 0.25], ["Ag", "4c", 0, 0.462, 0.25], ["C", "4c", 0, 0.6943, 0.25]], "relaxed_in": "r²SCAN", "starting_structure": "a calculated one from the Open Quantum Materials Database"}, "ground_state": {"method": "r²SCAN", "program": "our DFT code", "energy_above_hull_meV_per_atom": 45, "magnetic_order": "none"}, "notes_on_the_results": {"notes": ["Part of La 5d lies far down, among the s bands, which pull its lower mark down to −7.3 eV, and can pull its centre too, which comes out at −2.08 eV, so neither is given as a value.", "Within 1.5 eV of the Fermi level the density of states, per eV and atom and averaged over about 0.1 eV, is highest (1.50) at −1.45 eV. It stays above half of that from −1.98 to −1.07 eV, which reaches beyond those 1.5 eV. Within 1.5 eV of the Fermi level it is lowest (0.23) at −0.60 eV."]}, "run_times": {"this_property": ["Our DFT code, r²SCAN single point with density of states (8 atoms, 700 k-points, 3,888-point k-mesh for the density of states): 44 s on 16 vCPUs (AMD EPYC)."]}}